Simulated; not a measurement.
{"formula": "Nb2Fe2BiSb", "space_group": "Pm", "property": "orbital make-up of the electronic states", "method": {"name": "r²SCAN, with Löwdin's projections of the states", "program": "our DFT code", "known_error": "In our tests on 61 crystals, our DFT code and VASP agreed within 0.05 eV on a centre and 1 point on a share nine times in ten, but another choice of orbitals often changes a share by 10 to 60% of itself, and typically moves a centre by 0.1 eV, or by 0.3 for an early metal's d and 0.7 for a metal's p."}, "notes": ["Our DFT code projects the states on free atoms' orbitals, made orthogonal by Löwdin's method, and our own script averages over energy, so counts and shares are approximate.", "A shell's centre is the mean energy of the middle 80% of its filled states, over all its element's atoms, and its marks are the means around their 10% and 90% points. Its count includes its share of the bonds, so a formally empty shell has one too.", "Energies are from the valence-band top, and states are counted down to −12 eV, or −17 for Nb 4d, Bi 6s, Bi 6p, Sb 5s and Sb 5p. A shell may have gaps between its marks, so its centre is a mean and needn't be a level. Weight in a distant band can pull a mark far out, and the centre too.", "The shares of the highest filled and the lowest empty state are means over any states that are degenerate with them. Those within 0.3 eV can differ, since a flatter band nearby can outweigh that state.", "The rest of the states lies in shells that aren't named, such as most elements' outer s, or in no orbital, as between the atoms. Most metals' empty p shells aren't projected on, so their neighbours' counts and shares take in part of that weight.", "These states are calculated without spin–orbit coupling, which would split Bi 6p and Sb 5p.", "The remaining notes are on the crystal's structure and ground state.", "r²SCAN puts the magnetic metals Cr, Fe and Co too low in energy beside many of their compounds, so one that has been made can seem unstable, most of all where that element is among its competing phases."], "caution": "The crystal's structure or ground state is in some doubt; see the notes after the results.", "structure": {"cell": {"a": 10.367, "b": 4.228, "c": 10.384, "beta": 109.52}, "sites": [["Nb", "1a", 0, 0, 0], ["Nb", "1a", 0.2452, 0, 0.7509], ["Nb", "1a", 0.4967, 0, 0.5037], ["Nb", "1a", 0.7462, 0, 0.2579], ["Nb", "1b", 0.1218, 0.5, 0.384], ["Nb", "1b", 0.3713, 0.5, 0.1277], ["Nb", "1b", 0.6201, 0.5, 0.876], ["Nb", "1b", 0.8742, 0.5, 0.6261], ["Fe", "1a", 0.0009, 0, 0.7515], ["Fe", "1a", 0.2442, 0, 0.5066], ["Fe", "1a", 0.5013, 0, 0.2576], ["Fe", "1a", 0.7464, 0, 0.0021], ["Fe", "1b", 0.124, 0.5, 0.1226], ["Fe", "1b", 0.3686, 0.5, 0.8741], ["Fe", "1b", 0.6169, 0.5, 0.624], ["Fe", "1b", 0.8726, 0.5, 0.3848], ["Bi", "1a", 0.2465, 0, 0.2547], ["Bi", "1a", 0.4966, 0, 0.0032], ["Bi", "1a", 0.7477, 0, 0.752], ["Bi", "1b", 0.8732, 0.5, 0.1294], ["Sb", "1a", 0.9965, 0, 0.5037], ["Sb", "1b", 0.1227, 0.5, 0.876], ["Sb", "1b", 0.3714, 0.5, 0.6283], ["Sb", "1b", 0.6211, 0.5, 0.3794]], "relaxed_in": "r²SCAN", "starting_structure": "a calculated one from the Open Quantum Materials Database"}, "values": {"filled_shells": {"Nb 4d": {"electrons_per_atom": 4.3, "centre_eV": -2.14, "lower_mark_eV": -5.3, "upper_mark_eV": -0.8}, "Fe 3d": {"electrons_per_atom": 7.1, "centre_eV": -1.29, "lower_mark_eV": -3.1, "upper_mark_eV": -0.5}, "Bi 6s": {"electrons_per_atom": 1.5, "centre_eV": -11.76, "lower_mark_eV": -12.3, "upper_mark_eV": -9.4}, "Bi 6p": {"electrons_per_atom": 3.5, "centre_eV": -3.65, "lower_mark_eV": -5.3, "upper_mark_eV": -1.3}, "Sb 5s": {"electrons_per_atom": 1.4, "centre_eV": -10.28, "lower_mark_eV": -10.7, "upper_mark_eV": -8.0}, "Sb 5p": {"electrons_per_atom": 3.5, "centre_eV": -3.83, "lower_mark_eV": -5.4, "upper_mark_eV": -1.4}}, "shares_within_0.3_eV_of_the_valence_band_top_percent": {"Fe 3d": 72, "Nb 4d": 14, "Bi 6p": 4, "Sb 5p": 3, "the rest": 7}, "shares_within_0.3_eV_of_the_conduction_band_bottom_percent": {"Nb 4d": 89, "Fe 3d": 6, "Sb 5p": 2, "Bi 6p": 1, "the rest": 2}, "shares_of_the_highest_filled_state_percent": {"Fe 3d": 73, "Nb 4d": 14, "Sb 5p": 3, "Bi 6p": 2, "the rest": 7}, "shares_of_the_lowest_empty_state_percent": {"Nb 4d": 98, "Fe 3d": 1, "the rest": 2}}, "ground_state": {"method": "r²SCAN", "program": "our DFT code", "energy_above_hull_meV_per_atom": 141, "magnetic_order": "none"}, "notes_on_the_results": {"notes": ["The remaining notes are on the crystal's structure and ground state.", "Without spin–orbit coupling, a narrow gap in r²SCAN of a compound of Sb, Te, Hg or Tl can be too wide as well as too narrow."]}, "run_times": {"this_property": ["Our DFT code, r²SCAN single point with density of states (24 atoms, 63 k-points, 468-point k-mesh for the density of states): 4.4 min on 16 vCPUs (Intel Xeon)."]}}